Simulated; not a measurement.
{"property": "binding of a point defect to a dislocation", "host": "Ge", "host_structure": "diamond-cubic", "dislocation": "90° Shockley partial", "burgers_vector": "1/6⟨112⟩, 2.32 Å long", "line": "⟨110⟩", "glide_plane": "{111}", "form": "glide set, with the single-period reconstruction, which in r²SCAN lies 0.05 eV/Å above the lowest form found", "defect": "Pb in place of Ge", "series": ["Substitutes for Ge, and its vacancy, at the 90° Shockley partial (single period) in Ge, by defect", "Pb in place of Ge at the dislocations of Ge, by dislocation", "Substitutional Pb at the 90° Shockley partial (single period) in diamond-cubic elements, by host"], "definition": "The defect's energy in the perfect crystal less that at its best place found at the core, each over the same cell without it, so that a positive value means attraction. The defect is defined by the atoms added and removed, and may take any shape. The main value has the Fermi level at the middle of each method's own gap, and on each side the charge that HSE06 makes stable there, among those found. The cores' own bands keep their filling.", "cell": "A periodic cell of 576 atoms, 16.1 Å long along the line, has two straight dislocations of opposite sign, joined by a ribbon of intrinsic stacking fault. Each lies 20 Å from the nearest other, and the cell was strained to cancel its mean stress, except along the line. One dislocation takes the defect.", "method": "Plane-wave PAW DFT in our DFT code, at 0 K, with no vibrations or spin–orbit coupling. Every run has a cutoff of 330 eV (the middle of its fade, and below the program's default for many elements), with our DFT code's larger frozen core for Ge, and Gaussian smearing of 0.01 eV. r²SCAN relaxed the structures, at its own lattice. The values in HSE06 and a dielectric-dependent r²SCAN hybrid (5.6% exact exchange, which is 1/ε∞ in r²SCAN) are single points on those. Each supercell's energy follows our DFT code's search for lower electronic states, magnetic ones included. The reference is a perfect supercell of 576 atoms with the same length along the line. Forces are under 0.02 eV/Å, at the k-point (¼, ¼, ¼). Charged cells have Kumagai and Oba's correction, with r²SCAN's static permittivity (a mean of 17.7), and the two cells are aligned by the potential at the atoms farthest from the cores. A charge counts only where our own test finds its carriers bound to the defect, and not spread through the cell or along a core. A carrier that only a hybrid's own relaxation would trap is missed.", "search": "At the core the learned potential PET-MAD made 66 relaxations, from unlike sites and from random leaps. At each charge of the main search another learned potential relaxed 46 starts. DFT relaxed 16 structures: the lowest of those and some sites picked for their strain or bonding, and at other charges its own lowest and some with a bond opened. The perfect crystal was searched likewise, with 3 in DFT.", "known_errors": "This kind of calculation missed its small check against measurements. In Si, r²SCAN binds neutral O 44% and neutral B 90% more strongly than measured, and neutral Au 53% more weakly, though measurements average over sites. A weaker check of sites, mostly against images of nitride alloys, passed with 9 of 10: in eight cases in GaN, AlN and diamond (four from one experiment) r²SCAN puts the solute on the observed side of the core, as its size alone would, and in GaN it picks the dislocation that gathers more Al, but not the one that gathers more Mg. Binding energies in other hosts, and the charge levels, are unchecked. In 15 repeats, a cell with 1.8 times the atoms changed r²SCAN's binding by 0.025 eV (3%) on average, and by up to 0.08 eV (20%) for a charged dopant in GaAs. In 5, a longer line changed it by 0.016 eV (1%) on average. In 29 random cases, two searches from different seeds, one twice as wide and neither with exchanges of atoms, gave main values within 0.05 eV in 25. For a vacancy and an interstitial in SiC they differed by 0.6 and 0.7 eV (19 and 66%). In 6 cases the energy at some charge differed by over 0.1 eV, so the other charges and the levels are less sure. On 67 bindings in 14 semiconductors, r²SCAN in VASP differed by 0.024 eV (2%) on average, and at most by 0.18 eV (43%), for Cu in InP. That leaves out five in which VASP ended in another spin state, and those in which it gave no value. In 58 tests of r²SCAN, PBEsol and RPBE on small cells, these settings gave forces within 0.5% of those at 600 eV with the default cores.", "doubts": ["Some of these results are doubtful; see the notes after them."], "charge": {"at_the_core": 0, "in_the_perfect_crystal": 0}, "binding_energy_eV": {"r²SCAN": 0.49, "HSE06": 0.48, "dielectric-dependent r²SCAN hybrid": 0.5}, "agreement": "All find attraction. They span 0.02 eV, or 4% of their mean size.", "by_charge": {"+2": {"r²SCAN at the core": "leaves holes in a band", "r²SCAN in the perfect crystal": "leaves holes in a band"}, "0": {"r²SCAN at the core": "4 Ge at 2.67–2.73 Å, 0.0 μB", "r²SCAN in the perfect crystal": "4 Ge at 2.64–2.65 Å, 0.0 μB", "binding_eV": {"r²SCAN": 0.49, "HSE06": 0.48}}, "−1": {"r²SCAN at the core": "4 Ge at 2.65–2.72 Å, 1.0 μB, but not stable while the clean core is neutral, so the core itself may hold these carriers", "r²SCAN in the perfect crystal": "not calculated"}, "−2": {"r²SCAN at the core": "4 Ge at 2.70–2.76 Å, 0.0 μB, but not stable while the clean core is neutral, so the core itself may hold these carriers", "r²SCAN in the perfect crystal": "leaves electrons in a band"}}, "charge_levels": {"about": "Transitions between the charges that count, in eV above the perfect crystal's valence edge, so with no shallow, hydrogen-like ones. HSE06 has only the charges that r²SCAN makes stable, or nearly so, in or near its gap, at the core or in the crystal. The core's are given only within the window in which the clean core stays neutral, as judged by the clean array's bands and by opening a bond to trap two carriers.", "r²SCAN": {"crystal's_gap": 0.34, "in_the_perfect_crystal": "none found", "window": [0.02, 0.25], "at_the_core": "none found", "binding_eV_with_the_Fermi_level_at_the_window's_ends": [0.49, 0.49]}, "HSE06": {"crystal's_gap": 0.77, "in_the_perfect_crystal": "none found", "window": [0.04, 0.61], "at_the_core": "none found", "binding_eV_with_the_Fermi_level_at_the_window's_ends": [0.48, 0.48]}}, "by_place": {"about": "r²SCAN's binding at each unlike place that it relaxed, with the charge 0 there and in the perfect crystal.", "columns": ["x from the core's middle (Å)", "y", "the clean site's volume (% over the crystal's)", "nearest atoms", "binding (eV)"], "rows": [[0.7, 3.4, 7.0, "4 Ge at 2.67–2.73 Å", 0.49], [-1.6, 2.7, 6.2, "4 Ge at 2.67–2.73 Å", 0.36], [2.0, 2.7, 5.3, "4 Ge at 2.66–2.71 Å", 0.31], [-2.1, 0.3, 1.7, "4 Ge at 2.63–2.71 Å", 0.24], [10.1, 9.4, 0.1, "4 Ge at 2.64–2.65 Å", 0.01, "between the dislocations"], [-0.4, -4.0, -6.1, "4 Ge at 2.59–2.63 Å", -0.36]]}, "structures_in_r²SCAN": {"about": "Of the main states. Atoms are given in Å from the guest, with z along the line, and at the core y normal to {111}. The crystal's nearest neighbours are 2.46 Å apart. A Löwdin charge depends on its basis, and suits only a comparison of the two places.", "clean_core": {"period_ang": 4.02, "in_8.03_ang_of_line": {"rings_of_3_4_5_or_7_atoms": {"5": 2, "7": 6}, "atoms_without_their_four_usual_neighbours": {}}, "shortest_and_longest_bonds_ang": {"Ge–Ge": [2.4, 2.56]}, "least_and_greatest_bond_angle_deg": [96, 134]}, "at_the_core": {"ang_from_the_core's_middle": 3.5, "side": "away from the extra half-plane (stretched)", "clean_site's_Voronoi_volume_percent_over_the_crystal's": 7.0, "clean_site's_neighbours": {"Ge": 4}, "electron's_potential_energy_at_the_clean_site_over_the_far_atoms'_eV": -0.15, "nearest_atoms": "4 Ge at 2.67–2.73 Å", "ang_off_its_site": 0.05, "host_atoms_that_moved_over_0.3_bonds": 0, "Lowdin_charge_e": 0.17, "moment_added_to_the_cell_muB": 0.0, "atoms": ["Pb 0.00 0.00 0.00", "Ge 1.42 -0.77 -2.12", "Ge 1.43 -0.78 2.17", "Ge 0.02 2.72 -0.04", "Ge -2.61 -0.79 -0.23", "Ge 1.76 -3.19 -1.65", "Ge 0.04 0.03 4.03", "Ge -3.63 0.14 1.82", "Ge 0.04 0.03 -4.07", "Ge -1.17 3.47 1.97", "Ge 0.68 -4.11 0.46", "Ge -1.16 3.47 -2.08", "Ge 3.69 0.19 -2.02", "Ge 3.70 0.19 2.04", "Ge 2.37 3.50 -0.04", "Ge -3.64 0.15 -2.24", "Ge -2.84 -3.22 -0.54", "Ge 1.75 -3.21 2.43"]}, "in_the_perfect_crystal": {"nearest_atoms": "4 Ge at 2.64–2.65 Å", "ang_off_its_site": 0.0, "host_atoms_that_moved_over_0.3_bonds": 0, "Lowdin_charge_e": 0.17, "moment_added_to_the_cell_muB": 0.0, "relaxation_volume_from_the_cell's_pressure_ang3": 15.2, "atoms": ["Pb 0.00 0.00 0.00", "Ge 1.25 -0.88 2.15", "Ge 1.25 -0.88 -2.16", "Ge 0.00 2.64 0.00", "Ge -2.49 -0.88 0.00", "Ge 0.00 0.00 4.05", "Ge 0.00 0.00 -4.06", "Ge 3.52 0.00 2.03", "Ge 2.34 3.32 0.00", "Ge -3.53 0.00 2.03", "Ge -1.17 3.33 2.03", "Ge 3.52 0.00 -2.04", "Ge -2.35 -3.32 0.00", "Ge 1.18 -3.32 2.03", "Ge -3.52 0.00 -2.03", "Ge 1.18 -3.32 -2.04", "Ge -1.17 3.32 -2.03"]}}, "notes_on_the_results": {"doubts": ["Our DFT code warned of gap_may_close in HSE06 and the dielectric-dependent r²SCAN hybrid."]}, "run_times": ["r²SCAN relaxation of the host alone in the dipole's cell, with a search for lower electronic states, in our DFT code (576 atoms): 386 s on 32 vCPUs (AMD EPYC).", "a search of a defect's sites and shapes, with the learned potential PET-MAD, 2 runs (576 atoms): 124 to 212 s each on 16 vCPUs (AMD EPYC, Intel Xeon).", "r²SCAN relaxation of the defect in the dipole's cell, with a search for lower electronic states, in our DFT code, 16 runs (576 atoms): 29 to 102 s each on one H100.", "relaxations with a learned potential, and not DFT, 7 runs (576 atoms): 4 to 9 s each on one shared H100.", "r²SCAN relaxation of the host after the guest has left, in the dipole's cell, with a search for lower electronic states, in our DFT code (576 atoms): 33 s on one H100.", "HSE06 single point of the defect in the dipole's cell, with a search for lower electronic states, in our DFT code, 2 runs (576 atoms): 53 to 55 s each on one H100.", "HSE06 single point of the host alone in the dipole's cell, with a search for lower electronic states, in our DFT code (576 atoms): 48 s on one H200.", "r²SCAN relaxation of carriers that the clean core traps, in the dipole's cell, with a search for lower electronic states, in our DFT code, 2 runs (576 atoms): 402 to 1,248 s each on 32 vCPUs (AMD EPYC).", "dielectric-dependent r²SCAN hybrid single point of the defect in the dipole's cell, with a search for lower electronic states, in our DFT code (576 atoms): 67 s on one H100.", "dielectric-dependent r²SCAN hybrid single point of the host alone in the dipole's cell, with a search for lower electronic states, in our DFT code (576 atoms): 57 s on one H200.", "r²SCAN relaxation of the host alone in the perfect supercell, with a search for lower electronic states, in our DFT code (576 atoms): 359 s on 32 vCPUs (AMD EPYC).", "r²SCAN relaxation of the defect in the perfect supercell, with a search for lower electronic states, in our DFT code, 3 runs (576 atoms): 28 to 33 s each on one H100.", "HSE06 single point of the defect in the perfect supercell, with a search for lower electronic states, in our DFT code (576 atoms): 51 s on one H100.", "HSE06 single point of the host alone in the perfect supercell, with a search for lower electronic states, in our DFT code (576 atoms): 46 s on one H200.", "dielectric-dependent r²SCAN hybrid single point of the defect in the perfect supercell, with a search for lower electronic states, in our DFT code (576 atoms): 65 s on one H100.", "dielectric-dependent r²SCAN hybrid single point of the host alone in the perfect supercell, with a search for lower electronic states, in our DFT code (576 atoms): 62 s on one H200."]}